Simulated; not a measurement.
{"material": "amorphous HfAl₂O₅", "defect": "F in place of O", "method": "These results are calculated by density functional theory, in the hybrid HSE06 unless a key names another functional. The film is modelled by 6 periodic cells, with no surface, which were chosen from 8 for a low energy and a wide gap. First the learned potential PET-MAD-S 1.6 quenched them from the melt at about 70 K/ps, with springs to keep hot anions from pairing. r²SCAN then aged each by keeping whichever of over 100 local disturbances lowered it, and r²SCAN+rVV10 relaxed it to zero stress. Plain r²SCAN then relaxed its atoms once more. Each site is a random O atom of a cell. The film only relaxes about the defect, and isn't melted or annealed with it, so an impurity that was there during growth may be bonded otherwise. Our plane-wave PAW DFT code relaxed each charge at fixed volume and spin, first in r²SCAN (500 eV) from distorted starts and from the neighbouring charges' structures, and then in HSE06 (450 eV) from the best of those, at the k-point (¼, ¼, ¼), with Γ too for the band edges. Spin–orbit coupling and zero-point motion are left out. Charged cells have Kumagai and Oba's correction, and vertical levels that of Gake et al., both in our own code, with the film's dielectric constants from perturbation theory in r²SCAN, at Γ in one to three of its cells. A carrier that is trapped away from the defect gets a point charge of its own, even in a neutral cell. With a distant carrier the correction is rough, and can be off by more than the error stated below.", "known_error": "In our tests, mostly on vacancies, H and main-group guests in oxides and nitrides, a site's thermodynamic level in HSE06 moved by 0.05 eV in VASP at the same structures (root mean square), by 0.2 in a cell four times as large, and by 0.2 with 60% more starts, which moved a mean of six sites by 0.1. Most hardly moved, and a few by 1 eV or more. Those starts moved HSE06's vertical levels by 0.4 eV, and formation energies in both HSE06 and r²SCAN by 0.2, apart from two sites in Si₃N₄. Where we compared them, HSE06's gaps of such cells lay from about 1.5 eV under measured ones (SiO₂ and AlN) to about 1 over (Nb₂O₅), so whether a level near an edge is in a real film's gap isn't settled.", "check_against_measurements": "In HSE06, eleven vertical levels in amorphous oxides were 0.9 eV from measured absorption, photoemission and detrapping energies (root mean square), which misses our bar of 0.6, though an absorption also has the attraction that these leave out. The error in a change was 1.2 eV, against 2.1 for predicting none. HSE06's thermodynamic levels in two silicate glasses failed against redox potentials in melts: under 80% of pairs were in order, and changes were worse than predicting none. A melt compensates each charge and these cells don't, and the errors follow the defect's charge, by about 1 eV for each unit.", "definitions": "A level is the Fermi level at which two relaxed charges are equal in energy, whatever barrier lies between them. A vertical level keeps the atoms of its first charge, and has no attraction between electron and hole. Each method's edges are its own highest filled and lowest empty levels of the same cell with nothing added. They can be tail states, and they and the film's own traps can lie on the miscoordinated atoms that a fast quench leaves. U is the level at which a charge gains an electron less that at which it loses one. It is given only at sites where every carrier is on or beside the defect, so its mean needn't be the difference of the mean levels. A carrier counts as spread if under about half of it lies in a sphere of 15 atoms' volume. So small a cell can't hold a shallow, hydrogen-like state. A state with no unpaired electron is spin-restricted. Each method has its own state of each charge, which is the lowest that it found, except that one with a spread carrier has to be 0.7 eV lower to count, and one with a carrier trapped elsewhere 0.5 eV. Charges that weren't tried can be lower, as the film itself can trap further carriers. A bond is any contact within 0.45 Å of the covalent radii's sum that no third atom bridges at over 80°. But two cations, or two anions, that have two N or O neighbours in common count as bonded only if they share a filled orbital near the gap. Formation energies have the Fermi level at the method's own valence edge, and exchange atoms with F₂ molecules and O₂ molecules. They leave out what the glass itself gained, where undoing the defect shows a gain. An atom's spin or share is that in its Voronoi cell. Where a state lists contacts between the film's cations, two that have an N or O neighbour in common appear only if they share a filled orbital near the gap. A real bond can be missing from that list.", "charges_tried": ["+1", "0", "−1"], "site": "6 of 6", "place_angstrom": [8.54, 1.55, 3.9], "bonds_of_the_O_that_was_there_in_r2scan": "Al at 1.79, Al at 1.86, Hf at 2.04 Å", "the_host_cells_atoms_by_number_of_bonds_in_r2scan": {"Al": {"4": 12, "5": 16}, "Hf": {"5": 1, "6": 6, "7": 6, "8": 1}, "O": {"2": 1, "3": 59, "4": 10}}, "structure_before_relaxing_made_from_the_r2scan_host": {"lattice_angstrom": [[10.791, 0.1, -0.042], [0.098, 10.955, 0.252], [-0.041, 0.252, 10.757]], "positions_angstrom": {"Al1": [6.26, 1.24, 0.0], "Al2": [2.2, 8.17, 2.0], "Al3": [8.25, 2.68, 8.55], "Al4": [1.73, 4.39, 8.65], "Al5": [5.03, 7.85, 1.93], "Al6": [6.22, 3.87, 6.17], "Al7": [8.32, 8.06, 10.44], "Al8": [5.21, 2.36, 2.54], "Al9": [2.79, 6.66, 9.93], "Al10": [5.79, 10.55, 2.61], "Al11": [7.37, 8.32, 4.0], "Al12": [9.44, 3.88, 0.47], "Al13": [7.8, 1.38, 5.52], "Al14": [8.97, 5.98, 2.09], "Al15": [10.79, 7.15, 8.44], "Al16": [3.87, 10.4, 11.01], "Al17": [1.21, 5.73, 1.28], "Al18": [8.58, 11.52, 2.58], "Al19": [5.78, 8.23, 9.68], "Al20": [8.44, 5.61, 4.8], "Al21": [10.71, 4.69, 6.47], "Al22": [3.26, 4.06, 3.18], "Al23": [4.01, 8.1, 4.74], "Al24": [6.09, 8.08, 6.47], "Al25": [4.8, 5.66, 8.22], "Al26": [1.66, 9.48, 9.8], "Al27": [0.92, 7.46, 5.62], "Al28": [5.47, 5.59, 3.84], "Hf29": [10.23, 8.89, 2.64], "Hf30": [9.37, 9.44, 5.95], "Hf31": [7.17, 10.64, 8.34], "Hf32": [10.33, 0.57, 7.71], "Hf33": [10.05, 2.88, 3.55], "Hf34": [2.32, 0.38, 2.7], "Hf35": [3.43, 1.25, 8.37], "Hf36": [2.83, 5.14, 5.9], "Hf37": [5.97, 4.76, 0.58], "Hf38": [10.67, 1.09, 0.13], "Hf39": [4.91, 0.54, 5.57], "Hf40": [1.71, 1.91, 5.59], "Hf41": [2.41, 3.09, 0.57], "Hf42": [7.77, 5.65, 8.47], "O43": [0.86, 5.72, 5.5], "O44": [2.72, 6.77, 0.94], "O45": [7.21, 1.45, 9.35], "O46": [5.57, 7.2, 4.8], "O47": [9.09, 5.53, 6.43], "O48": [10.81, 8.14, 6.98], "O49": [5.6, 0.9, 3.52], "O50": [2.68, 7.49, 5.71], "O51": [5.9, 4.79, 9.34], "O52": [7.29, 10.73, 6.12], "O53": [8.58, 4.13, 9.64], "O54": [1.34, 9.62, 2.91], "O55": [8.56, 1.6, 7.09], "O56": [5.67, 6.25, 2.12], "O57": [6.11, 2.66, 1.03], "O58": [10.48, 11.08, 5.95], "O59": [9.45, 4.78, 3.56], "O60": [13.15, 9.38, 0.61], "O61": [-0.23, 8.3, 4.61], "O62": [5.24, 0.49, 7.6], "O63": [3.12, 10.33, 9.27], "O64": [6.23, 6.52, 7.42], "O65": [3.43, 2.3, 2.33], "O66": [1.74, 5.21, 10.32], "O67": [4.63, 0.95, 10.21], "O68": [6.18, 8.89, 2.85], "O69": [10.48, 3.11, 5.49], "O70": [4.88, 9.38, 5.66], "O71": [2.99, 0.43, 4.6], "O72": [7.94, 4.74, 1.31], "O73": [0.72, 7.22, 2.28], "O74": [6.04, 8.93, 8.05], "O75": [3.65, 8.19, 3.02], "O76": [0.9, 1.64, 3.52], "O77": [6.84, 4.92, 4.86], "O78": [2.66, 2.94, 9.29], "O79": [6.27, 2.23, 5.59], "O80": [9.27, 2.2, 1.54], "O81": [0.21, 5.32, 8.19], "O82": [8.55, 9.76, 3.69], "O83": [9.18, 7.19, 9.13], "O84": [7.08, 11.22, 1.61], "O85": [5.12, 3.91, 3.25], "O86": [10.29, 5.37, 1.04], "O87": [3.62, 1.88, 6.47], "O88": [7.38, 3.86, 7.48], "O89": [9.89, 10.69, 1.68], "O90": [5.02, 8.71, 0.38], "O91": [1.57, 3.71, 6.96], "O92": [3.66, 5.63, 4.08], "O93": [1.4, 7.78, 9.37], "O94": [8.26, 6.88, 3.54], "O95": [2.59, 3.49, 4.71], "O96": [9.1, 9.95, 7.92], "O97": [0.3, 10.55, 9.79], "O98": [7.71, 8.2, 5.74], "O99": [4.42, 7.06, 9.39], "O100": [9.05, 7.74, 1.29], "O101": [0.27, 3.23, 10.95], "O102": [1.8, 1.01, 0.75], "O103": [1.81, 4.34, 2.19], "O104": [6.94, 6.92, 10.24], "O105": [2.96, 5.63, 8.12], "O106": [7.37, 9.47, 10.03], "O107": [9.83, 1.94, 9.12], "O108": [1.49, 0.99, 7.46], "O109": [4.17, 10.64, 2.01], "O110": [4.07, 4.28, 0.65], "O111": [4.7, 4.6, 6.67], "F112": [8.54, 1.55, 3.9]}}, "gap_in_hse06_ev": 5.51, "gap_in_r2scan_ev": 4.44, "levels": [{"charges": "+1/0", "above_valence_edge_in_hse06_ev": 5.23, "below_conduction_edge_in_hse06_ev": 0.28, "above_valence_edge_in_r2scan_ev": 4.37, "notes_on_hse06": ["Here the spin changes on the atoms beside the F, and hardly on the F itself."]}, {"charges": "0/−1", "above_valence_edge_in_hse06_ev": 3.88, "below_conduction_edge_in_hse06_ev": 1.63, "above_valence_edge_in_r2scan_ev": 3.15, "notes_on_hse06": ["Here a carrier lies mainly on the film's atoms beyond the defect's first neighbours at charge −1, in a trap that the film has anyway or that the defect made."]}, {"charges": "+1/−1", "above_valence_edge_in_hse06_ev": 4.55, "below_conduction_edge_in_hse06_ev": 0.96, "above_valence_edge_in_r2scan_ev": 3.76, "notes_on_hse06": ["Here a carrier lies mainly on the film's atoms beyond the defect's first neighbours at charge −1, in a trap that the film has anyway or that the defect made."]}], "vertical_levels": [{"from_charge": "0", "to_charge": "+1", "above_valence_edge_in_hse06_ev": 1.66, "below_conduction_edge_in_hse06_ev": 3.85}, {"from_charge": "0", "to_charge": "−1", "above_valence_edge_in_hse06_ev": 5.39, "below_conduction_edge_in_hse06_ev": 0.12}], "states_in_hse06": [{"charge": "+1", "unpaired_electrons": 0, "lowest_of_the_charges_tried_at_fermi_levels": "below 4.55 eV", "formation_energy_in_hse06_ev": -3.36, "formation_energy_in_r2scan_ev": -2.43, "correction_included_in_hse06_ev": 0.01, "bonds_of_the_added_F": "Al at 1.76, Al at 1.88 Å", "unpaired_electrons_tried_in_either_method": [0], "starts": {"HSE06": 1, "r²SCAN": 9}, "largest_force_ev_per_angstrom": 0.011, "relaxed_positions_of_atoms_that_moved_over_0.15_angstrom": {"Al11": [7.28, 8.19, 4.08], "Al13": [8.06, 1.15, 5.51], "Al18": [8.54, 11.77, 2.25], "Al22": [3.45, 4.21, 2.95], "Hf30": [9.32, 9.3, 5.91], "Hf33": [11.25, 3.82, 3.71], "Hf40": [1.88, 1.89, 5.6], "O43": [0.86, 5.59, 5.32], "O55": [8.44, 1.51, 7.22], "O58": [9.9, 11.24, 5.82], "O69": [10.7, 3.16, 5.54], "O79": [6.49, 2.12, 5.55], "O80": [9.04, 2.16, 1.06], "O82": [8.55, 9.51, 3.84], "O85": [5.22, 3.84, 3.34], "O91": [1.77, 3.74, 6.96], "O95": [2.49, 3.61, 4.54], "O98": [7.71, 8.09, 5.85], "O103": [1.74, 4.46, 2.27], "O107": [9.94, 2.03, 9.02], "O108": [1.46, 0.9, 7.31], "O110": [4.0, 4.38, 1.07], "F112": [8.33, 1.39, 3.66]}}, {"charge": "0", "unpaired_electrons": 1, "carriers": "on or beside the defect", "formation_energy_in_hse06_ev": 1.87, "formation_energy_in_r2scan_ev": 1.93, "bonds_of_the_added_F": "Al at 1.73, Hf at 2.15 Å", "shortest_new_or_shortened_unbridged_contacts_between_the_films_cations": ["Al13–Hf33 at 2.78 Å"], "atoms_with_most_spin": [{"atom": "Al13", "spin": 0.34, "from_the_added_atom_angstrom": 2.5, "bonds": "O at 1.75, O at 1.76, O at 1.80, O at 2.06, Hf at 2.78 Å"}, {"atom": "Hf33", "spin": 0.32, "from_the_added_atom_angstrom": 2.2, "bonds": "O at 1.92, O at 1.97, O at 2.02, F at 2.15, O at 2.39, Al at 2.78 Å"}], "unpaired_electrons_tried_in_either_method": [1], "starts": {"HSE06": 2, "r²SCAN": 13}, "largest_force_ev_per_angstrom": 0.021, "relaxed_positions_of_atoms_that_moved_over_0.15_angstrom": {"Al1": [6.07, 1.28, -0.03], "Al11": [7.31, 8.09, 4.01], "Al13": [7.83, 1.28, 5.65], "Al18": [8.46, 11.62, 1.86], "Al20": [8.45, 5.34, 4.83], "Al23": [4.05, 7.96, 4.7], "Hf30": [9.29, 9.35, 5.85], "Hf32": [10.27, 0.69, 7.56], "Hf33": [9.85, 2.44, 4.15], "Hf38": [10.71, 1.14, -0.02], "Hf40": [1.9, 1.99, 5.6], "O46": [5.7, 7.19, 4.69], "O52": [7.15, 10.66, 6.12], "O55": [8.29, 1.45, 7.33], "O58": [9.79, 11.38, 5.67], "O59": [9.39, 4.27, 3.79], "O61": [-0.07, 8.43, 4.62], "O67": [4.46, 1.01, 10.21], "O69": [10.56, 2.92, 5.92], "O76": [0.87, 1.56, 3.73], "O80": [9.07, 2.1, 0.95], "O82": [8.56, 9.41, 3.76], "O84": [6.88, 11.1, 1.42], "O89": [9.85, 10.64, 1.49], "O94": [8.32, 6.64, 3.58], "O97": [0.3, 10.65, 9.62], "O107": [9.92, 2.07, 8.96], "O108": [1.47, 0.87, 7.28], "F112": [8.32, 1.22, 3.25]}}, {"charge": "−1", "unpaired_electrons": 0, "carriers": "some trapped elsewhere in the film", "lowest_of_the_charges_tried_at_fermi_levels": "above 4.55 eV", "formation_energy_in_hse06_ev": 5.74, "formation_energy_in_r2scan_ev": 5.08, "correction_included_in_hse06_ev": 0.16, "bonds_of_the_added_F": "Al at 1.70, Hf at 2.13 Å", "shortest_new_or_shortened_unbridged_contacts_between_the_films_cations": ["Al13–Hf33 at 2.74 Å"], "trapped_pairs": [{"what": "a pair of electrons", "mainly_on": [{"atom": "Al13", "share": 0.37, "from_the_added_atom_angstrom": 2.7, "bonds": "O at 1.79, O at 1.79, O at 1.82, Hf at 2.74 Å"}, {"atom": "Hf33", "share": 0.27, "from_the_added_atom_angstrom": 2.1, "bonds": "O at 1.94, O at 1.96, O at 2.08, F at 2.13, Al at 2.74, O at 2.75 Å"}]}], "unpaired_electrons_tried_in_either_method": [0, 2], "starts": {"HSE06": 1, "r²SCAN": 18}, "largest_force_ev_per_angstrom": 0.045, "relaxed_positions_of_atoms_that_moved_over_0.15_angstrom": {"Al1": [6.08, 1.29, -0.07], "Al11": [7.31, 8.11, 4.02], "Al13": [7.73, 1.52, 5.6], "Al18": [8.5, 11.55, 1.74], "Al20": [8.41, 5.33, 4.83], "Hf30": [9.37, 9.35, 5.82], "Hf32": [10.27, 0.59, 7.54], "Hf33": [9.79, 2.51, 4.09], "Hf38": [10.74, 1.11, -0.08], "O52": [7.14, 10.8, 6.08], "O55": [8.34, 1.42, 7.29], "O58": [10.26, 11.15, 5.78], "O59": [9.33, 4.36, 3.68], "O61": [-0.07, 8.31, 4.58], "O67": [4.46, 1.02, 10.21], "O69": [10.59, 2.99, 5.82], "O76": [0.84, 1.55, 3.69], "O79": [6.09, 2.23, 5.65], "O80": [9.06, 2.05, 0.82], "O82": [8.6, 9.39, 3.74], "O84": [6.87, 11.1, 1.39], "O89": [9.87, 10.55, 1.35], "O94": [8.25, 6.63, 3.59], "O97": [0.31, 10.58, 9.61], "O107": [9.96, 2.05, 8.92], "O110": [4.08, 4.26, 0.49], "F112": [8.61, 1.03, 3.12]}}]}